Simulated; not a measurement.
{"step": "ZrCpCl3* + SiH3* → ZrCpCl2* + SiH3Cl*", "abbreviations": {"Cp": "cyclopentadienyl, C5H5"}, "face": "ZrSi₂(021)", "about": "Part of a network of reactions for the thermal atomic layer deposition of ZrSi2 on itself. The slab was cut from the crystal at rev-vdW-DF2's lattice (a = 3.698, b = 14.789, c = 3.674 Å), and is 8.9 Å thick, with its lowest 56% of atoms held and Si outermost. In rev-vdW-DF2 it had the lowest surface energy, by only 2.8%, of 36 endings of 9 low-index faces that aren't polar, each in its smallest cell, at chemical potentials midway between those of the film's equilibria with its two neighbouring solids. In rev-vdW-DF2's tests of this slab with Cl, CO and an adatom, a finer k-mesh than the energies' moved an energy of adsorption by up to 0.02 eV (1.3%), a wider cell (where the site was the same) by 0.03 eV (2.3%), and more held layers by 0.10 eV (7.1%), where the percentages are of those energies' mean size. By rev-vdW-DF2's static energies this ending would take up more Si even at the film's Si-poor limit, so a lone fragment here binds to a face that would probably be partly covered.", "method": "Plane-wave PAW DFT in our DFT code. rev-vdW-DF2 made the structures and vibrations, from starts that learned potentials proposed, and r²SCAN+rVV10, optB88-vdW and RPBE are single points on those structures. optB88-vdW is close kin to rev-vdW-DF2, so their agreement shows little, and RPBE has no dispersion, so it binds large fragments too weakly. A star marks what is adsorbed. Each fragment is alone in its cell on a clean face, where a film that grows is crowded and rough. Energies are electronic, with no zero-point energy unless they say so. The slab is Zr30Si60, with its lowest 50 atoms held, in a cell of 1.53 nm² by 27.5 Å, with a dipole correction. Its k-mesh is 2×2 shifted for structures and 2×2 shifted for energies, which are extrapolated from a Gaussian smearing of 0.2 eV. Each energy had a search for lower electronic states. rev-vdW-DF2's also tested for a magnet, and the other methods have spin only where it found one. Wavenumbers are with the slab held still, so by the reduced mass the stretch of a bond to one of its atoms is too low, by up to about half where that atom is much the lighter. Reactants and products are each at their lowest found, and apart, from runs that aren't among those timed here. For a metal complex that any cycle doses, a whole silane, H2, O2, O3 and N2O, that is only among the forms in which it lands from the gas. Atoms count as bonded within 1.22 times the sum of their covalent radii plus 0.1 Å, and hollows of different stacking aren't told apart.", "search": "The learned potential PET-MAD began 18 scans and 40 guesses with the bonds half made, and refined the lowest, which it also tried at 24 other places. Another learned potential climbed from 32 copies of the lowest tops. DFT tried 3 of the lowest paths, and a lower one may exist. Moves between sites and conformers are taken to be faster than the step. One calculator jumped between all these structures, which is the likely cause of any warning on its trajectory's energy.", "known_errors": ["Against 15 barriers of small molecules on Ru, Rh, Ir and NiAl, derived from measurements (three are those of functionals that match molecular beams, one of them RPBE), the mean absolute error was 0.41 eV (46% of the mean size) in rev-vdW-DF2, 0.50 (55%) in r²SCAN+rVV10, 0.35 (39%) in optB88-vdW and 0.16 (18%) in RPBE. On average rev-vdW-DF2 put the 7 from the gas 0.56 eV (77%) too low, the 5 splittings on the surface 0.29 eV (31%) too low and the 3 recombinations 0.28 eV (22%) too high. In rev-vdW-DF2, 29 differences between them of over 0.2 eV (0.87 on average) were 58% off, and 86% had the right sign. So rev-vdW-DF2 missed our pass mark (0.2 eV and 25%, with differences under 50% off and 85% right in sign). RPBE met it. Trends between faces are barely tested. No measured case had a halogen, a precursor or a large ligand, or was on Mo or a silicide.", "In all 26 whole reactions that were checked against tabulated enthalpies (of metal halides, carbonyls and RuO₄), all four methods put the way from the gaseous precursor to the film too far uphill, by a mean 1.6 to 1.9 eV a molecule (47% to 57% of the mean size). Their spread doesn't show this error, and how it's shared among the steps is unknown.", "A random 162 steps were searched again on PET-MAD alone, about three times as hard and from another seed. In rev-vdW-DF2 its top was over 0.1 eV lower (about 14% of a typical barrier) in 24, and that much higher in 11. Only 10 of the lower ones were converged saddles that lead to the products, and those were at most 0.5 eV lower.", "As a test of the program alone, VASP made r²SCAN+rVV10 single points on the same structures for 1099 steps of smaller fragments without spin. Its barriers differed from our DFT code's by a mean 0.004 eV (0.6% of their mean size), and by at most 0.03."], "outcome": "The top is a saddle that was converged on DFT's forces, with a negative curvature along its mode. DFT relaxations from its two sides gave the structures before and after it. Those could stop at 0.05 eV/Å, so either may be a shelf and no true minimum.", "top_above_the_reactants_eV": {"rev-vdW-DF2": 1.08, "r²SCAN+rVV10": 1.17, "optB88-vdW": 1.14, "RPBE": 1.31, "range": "0.23 eV, 20% of their mean size (0.09 eV without RPBE)"}, "reaction_energy_eV": {"rev-vdW-DF2": 0.52, "r²SCAN+rVV10": 0.59, "optB88-vdW": 0.56, "RPBE": 0.44, "range": "0.15 eV, 28% of their mean size (0.07 eV without RPBE)", "signs": "agree"}, "rates": {"about": "By transition-state theory, at kT/h over the highest in free energy of the top and the two sides, with no tunnelling, diffusion or count of equivalent paths. Where two fragments meet, a constant is per site, and is to be multiplied by both coverages. The adsorbate's atoms vibrate harmonically on a rigid slab, with imaginary modes and those under 50 cm⁻¹ raised to that, which understates the entropy of what is loosely bound.", "°C": [200, 300, 400], "forward": {"rev-vdW-DF2_zero_point_change_to_the_top_eV": -0.03, "rev-vdW-DF2_prefactor_over_the_top_at_300_°C_per_s": "1.6e+12", "log10_rate_constant_per_s": {"rev-vdW-DF2": [1.0, 3.0, 4.3], "r²SCAN+rVV10": [0.1, 2.2, 3.7], "optB88-vdW": [0.3, 2.4, 3.9], "RPBE": [-1.4, 1.0, 2.7], "range": [2.4, 2.0, 1.6], "range_without_RPBE": [0.9, 0.8, 0.6]}}, "backward": {"rev-vdW-DF2_zero_point_change_to_the_top_eV": -0.05, "rev-vdW-DF2_prefactor_over_the_top_at_300_°C_per_s": "7.3e+11", "log10_rate_constant_per_s": {"rev-vdW-DF2": [6.4, 7.3, 8.0], "r²SCAN+rVV10": [6.1, 7.1, 7.9], "optB88-vdW": [6.1, 7.1, 7.9], "RPBE": [3.2, 4.7, 5.8], "range": [3.2, 2.6, 2.2], "range_without_RPBE": [0.3, 0.2, 0.1]}}}, "in_rev-vdW-DF2": {"apart": {"ZrCpCl3*": "Zr to 2 Si and 2 Zr; Cl to 1 Zr (×2)", "SiH3*": "Si to 1 Si and 1 Zr; H to 1 Zr", "ZrCpCl2*": "Zr to 3 Si and 3 Zr; Cl to 1 Zr (×2)", "SiH3Cl*": "Si to 1 Zr; H to 1 Zr"}, "along_the_path": {"before": {"eV_against_the_top_on_the_structures_mesh": -0.26, "parting_Zr1–Cl13_Å": 2.48, "forming_Cl13–Si15_Å": 3.37, "bonded": "Zr to 2 Si; Cl to 1 Zr (×2); Si to 1 Si and 1 Zr; H to 1 Zr"}, "top": {"eV_against_the_top_on_the_structures_mesh": 0.0, "parting_Zr1–Cl13_Å": 2.83, "forming_Cl13–Si15_Å": 2.38, "bonded": "Zr to 2 Si and 2 Zr; Cl to 1 Zr (×2); Si to 1 Si and 1 Zr; H to 1 Zr"}, "after": {"eV_against_the_top_on_the_structures_mesh": -0.19, "parting_Zr1–Cl13_Å": 4.15, "forming_Cl13–Si15_Å": 2.08, "bonded": "Zr to 2 Si and 3 Zr; Cl to 1 Zr (×2); H to 1 Zr"}}, "at_the_top": {"bonds_to_the_slab_Å": {"Zr1–Si(s)": [2.81, 2.92], "Zr1–Zr(s)": [3.8, 3.8], "Cl12–Zr(s)": [2.81], "Cl14–Zr(s)": [2.63], "Si15–Si(s)": [2.68], "Si15–Zr(s)": [2.92], "H17–Zr(s)": [1.98]}, "own_bonds_Å": {"Zr1–C2": 2.57, "Zr1–C4": 2.52, "C2–C4": 1.42, "Zr1–C6": 2.48, "C4–C6": 1.42, "Zr1–C8": 2.5, "C6–C8": 1.42, "Zr1–C10": 2.54, "C2–C10": 1.42, "C8–C10": 1.42, "Zr1–Cl12": 2.53, "Zr1–Cl13": 2.83, "Zr1–Cl14": 2.59, "Cl13–Si15": 2.38, "Si15–H16": 1.49, "Si15–H17": 1.62, "Si15–H18": 1.49}, "bader_charge_e": -0.27, "bader_charges_e": {"Zr1": 1.87, "C2": -0.14, "C4": -0.14, "C6": -0.14, "C8": -0.13, "C10": -0.13, "Cl12": -0.66, "Cl13": -0.69, "Cl14": -0.68, "Si15": 2.1}, "work_function_eV": {"clean": 4.93, "with_it": 4.63}, "d_band_centre_of_the_bonded_atoms_when_clean_eV": 1.29, "largest_move_of_a_slab_atom_Å": 0.21, "wavenumbers_cm-1": "39i 45 53 60 66 92 98 111 117 132 149 158 173 193 212 224 233 252 288 301 315 333 464 591 595 679 716 800 808 812 827 829 830 894 898 1005 1007 1052 1055 1123 1147 1248 1359 1362 1425 1427 1522 2102 2147 3122 3135 3143 3147 3155", "structure_Å": "Zr1 0.00 0.00 1.70; C2 -0.87 2.19 2.72; H3 -1.18 3.03 2.10; C4 0.43 1.96 3.23; H5 1.31 2.57 3.05; C6 0.38 0.78 4.03; H7 1.22 0.33 4.55; C8 -0.95 0.28 4.00; H9 -1.30 -0.62 4.48; C10 -1.72 1.15 3.18; H11 -2.77 1.03 2.93; Cl12 -1.89 -1.67 1.64; Cl13 1.00 -2.40 2.81; Cl14 2.58 0.26 1.70; Si15 1.10 -4.48 1.67; H16 2.38 -4.85 2.33; H17 1.63 -3.48 0.51; H18 -0.11 -4.98 2.39; Zr(s) -1.83 -1.70 -1.17; Zr(s) 2.70 0.62 -0.90; Si(s) 0.85 -1.41 -0.58; Si(s) -1.73 1.04 -0.41; Zr(s) 0.95 -4.15 -1.22; Si(s) 1.16 -6.64 0.09"}}, "notes": ["SiH3Cl* is taken as it lands from the gas, with no full bond from its Si to the slab. A form with one may be much lower, and may be the one in which it lands on another face.", "Whatever has over nine atoms other than H is in a wider cell than the rest. Each energy is taken against its own cell's clean slab."], "run_times": ["a search for a fragment's poses with the learned potential PET-MAD (104 atoms): 1,144 s on 16 vCPUs (AMD EPYC).", "a search for a step's saddles with the learned potential PET-MAD (108 atoms): 2,018 s on 16 vCPUs (Intel Xeon).", "rev-vdW-DF2 search for a saddle and its ends in our DFT code, with the learned potential PET-MAD choosing the steps, 2 runs (108 atoms): 572 to 706 s each on 16 vCPUs (AMD EPYC).", "rev-vdW-DF2 relaxation of a slab in our DFT code (90 atoms): 52 s on 16 vCPUs (AMD EPYC).", "rev-vdW-DF2 single point on a slab in our DFT code, with a search for lower electronic states, 3 runs (90 to 108 atoms): 38 to 445 s each on 16 vCPUs (AMD EPYC, Intel Xeon).", "r²SCAN+rVV10 single point on a slab in our DFT code, with a search for lower electronic states, 2 runs (90 to 108 atoms): 129 to 167 s each on 16 vCPUs (AMD EPYC).", "optB88-vdW single point on a slab in our DFT code, with a search for lower electronic states, 2 runs (90 to 108 atoms): 36 to 42 s each on 16 vCPUs (AMD EPYC, Intel Xeon).", "RPBE single point on a slab in our DFT code, with a search for lower electronic states, 2 runs (90 to 108 atoms): 39 to 80 s each on 16 vCPUs (AMD EPYC, Intel Xeon).", "searches for saddles and their ends with a learned potential, and not DFT (108 atoms): 23 s on one shared H100.", "rev-vdW-DF2 force constants of an adsorbate by finite differences in our DFT code, 3 runs (108 atoms): 889 to 2,654 s each on 16 vCPUs (AMD EPYC, Intel Xeon)."]}